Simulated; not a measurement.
{"formula": "Ca2Ir4Ga3Sn", "space_group": "P-4m2", "property": "relaxed structure and formation energy", "method": {"name": "r²SCAN", "program": "our DFT code", "known_error": "On alloys and other crystals with few anions or none in our tests, it missed measured formation enthalpies by 0.05 eV per atom and volumes by 1.5% on average. Its competing phases and elements may have used any of our builds. Put on one zero, their energies agreed within 0.13 meV per atom in nine of ten, but about one magnetic run in fifty ended in another state."}, "notes": ["A learned potential took the relaxation's first steps, and DFT finished it. No distortion of lower symmetry was looked for, except any that an order of spins or orbitals brings, so the crystal may be unstable against one.", "The values with spin–orbit coupling rest on a further run, with no atom moved. All the others leave it out. In our tests on six compounds, our DFT code and VASP differed by 0.01 eV per atom on average in the coupling's effect on the formation energy.", "The hull is built from a list of measured and predicted phases of these elements, in the same method. Most of those were relaxed by a learned potential and then loosely by DFT, which in a few left the potential's cell as it was.", "In our tests the cohesive energies of 22 transition metals missed by 0.4 eV per atom on average, and a compound carries its elements' errors in proportion.", "The states at the Fermi level are averaged over about 0.1 eV.", "A label such as Ir1 counts that element's sites, in the structure's order.", "The formation energy is relative to fcc Ca, fcc Ir, α-Ga and grey Sn.", "Our list of phases has no other structure of this formula, so none was compared.", "r²SCAN puts grey tin, the reference for Sn, about 0.1 eV per atom too far below white tin, the metal (against the real difference in Mehl et al., arXiv:2010.07168). So a metal's formation energy can be about 0.1 eV too high for each Sn atom, as our fit to measured intermetallics also finds, with a wide scatter. That changes its energy above the hull only where elemental Sn is a competing phase."], "values": {"formation_energy_eV_per_atom": -0.604, "energy_above_hull_meV_per_atom": 28, "cohesive_energy_eV_per_atom": 5.05, "band_gap_eV": 0.0, "states_at_fermi_level_per_eV_per_atom": 0.4, "unenhanced_sommerfeld_coefficient_mJ_per_K2_per_mol_of_atoms": 0.93, "density_g_per_cm3": 10.28, "volume_Å3_per_atom": 19.02, "magnetic_order": "none", "formation_energy_with_spin_orbit_eV_per_atom": -0.58, "band_gap_with_spin_orbit_eV": 0.0, "states_at_fermi_level_with_spin_orbit_per_eV_per_atom": 0.41, "dimensions_of_bonding": 3, "is_polar": false, "nearest_neighbours_Å": {"Ir–Ga": 2.48, "Ir–Sn": 2.58, "Ca–Ir": 3.17}, "neighbours": {"Ca": "8 Ir (4 at 3.17 and 4 at 3.35 Å), 7 Ga (4 at 3.23, 2 at 3.53 and 1 at 3.56 Å) and 2 Sn at 3.53 Å", "Ir1 and Ir2": "4 Ga at 2.48 Å, 4 Ir at 3.04 Å and 4 Ca at 3.17 Å [distorted cuboctahedron]", "Ir3": "3 Ga (1 at 2.48 and 2 at 2.58 Å), 2 Sn at 2.58 Å and 4 Ca at 3.35 Å", "Ga1": "4 Ir at 2.58 Å, 4 Sn at 3.04 Å and 4 Ca at 3.53 Å [distorted cuboctahedron]", "Ga2": "5 Ir at 2.48 Å and 4 Ca at 3.23 Å", "Sn": "4 Ir at 2.58 Å, 4 Ga at 3.04 Å and 4 Ca at 3.53 Å [distorted cuboctahedron]"}, "shortest_distances_of_other_pairs_Å": {"Ga–Ga": 3.92}, "lowest_mixture_of_other_formulas": [{"formula": "CaIr2Ga2", "space_group": "P4/nmm", "share_of_atoms": 0.5, "formation_energy_eV_per_atom": -0.661, "structure_is_from": "OQMD"}, {"formula": "CaIrSn2", "space_group": "Cmcm", "share_of_atoms": 0.2, "formation_energy_eV_per_atom": -0.629, "structure_is_from": "the Materials Project"}, {"formula": "CaIr4Ga4", "space_group": "P4/mmm", "share_of_atoms": 0.18, "formation_energy_eV_per_atom": -0.592, "structure_is_from": "our own calculations"}, {"formula": "Ca3Ir7Ga2", "space_group": "R-3m", "share_of_atoms": 0.12, "formation_energy_eV_per_atom": -0.577, "structure_is_from": "our own calculations"}], "energy_above_that_mixture_meV_per_atom": 28}, "structure": {"cell": {"a": 4.306, "c": 10.258}, "sites": [["Ca", "2g", 0, 0.5, 0.2268], ["Ir", "1a", 0, 0, 0], ["Ir", "1b", 0.5, 0.5, 0], ["Ir", "2g", 0, 0.5, 0.6381], ["Ga", "1c", 0.5, 0.5, 0.5], ["Ga", "2g", 0, 0.5, 0.8795], ["Sn", "1d", 0, 0, 0.5]], "relaxed_in": "r²SCAN", "before_relaxation": {"source": "a calculated one from the Alexandria database", "space_group": "P-4m2", "cell": {"a": 4.328, "c": 10.434}, "sites": [["Ca", "2g", 0, 0.5, 0.2263], ["Ir", "1a", 0, 0, 0], ["Ir", "1b", 0.5, 0.5, 0], ["Ir", "2g", 0, 0.5, 0.6392], ["Ga", "1c", 0.5, 0.5, 0.5], ["Ga", "2g", 0, 0.5, 0.8783], ["Sn", "1d", 0, 0, 0.5]]}}, "notes_on_the_results": {"notes": ["No lower state came from starting with parallel spins."]}, "run_times": {"relaxation_and_ground_state": ["The learned potential PET-MAD, first guess at the structure, which DFT may not use (10 atoms): 10 s on 4 vCPUs (AMD EPYC).", "Our DFT code, r²SCAN single point, 5 runs (10 atoms): from 14 s (192 k-points, light settings) to 27 s (486 k-points) on 4 vCPUs (AMD EPYC), summing to 1.7 min.", "Our DFT code, r²SCAN relaxation (10 atoms, 196 k-points, 6 steps): 32 s on 4 vCPUs (AMD EPYC).", "Our DFT code, r²SCAN single point with band energies (10 atoms, 256 k-points, bands at 126 k-points): 16 s on 16 vCPUs (AMD EPYC).", "Our DFT code, r²SCAN single point with density of states (10 atoms, 147 k-points, 1,176-point k-mesh for the density of states): 36 s on 4 vCPUs (AMD EPYC).", "Our DFT code, r²SCAN+SOC single point with density of states (10 atoms, 147 k-points, 1,176-point k-mesh for the density of states): 30 s on 16 vCPUs (AMD EPYC).", "Together these used 24 vCPU-minutes."]}}